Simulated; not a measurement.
{"formula": "C15H10Br4N2", "space_group": "P-1", "property": "spin–orbit splittings at the band edges", "method": {"name": "r²SCAN with spin–orbit coupling", "program": "dft", "known_error": "In our tests on 11 semiconductors with no atom heavier than tellurium, r²SCAN's split-off energies were typically 5% under the measured ones (in Carrier and Wei, arXiv:cond-mat/0403409), while its gaps are usually too narrow, and its spin splittings have had only one test against measurement (Sakano et al., arXiv:1205.3005)."}, "notes": ["The bands, and so the gap, were made self-consistent with spin–orbit coupling, with no atom moved.", "The crystal has an inversion, which with time reversal keeps every level twofold, so no band's spins are split.", "Coordinates of k are in the reciprocal axes of the conventional cell.", "The remaining notes are on the crystal's structure and ground state.", "In a crystal of molecules, the gap in r²SCAN+rVV10 was typically 35 to 45% narrower than by G₀W₀ in our tests."], "structure": {"cell": {"a": 8.195, "b": 8.548, "c": 12.178, "alpha": 78.08, "beta": 82.19, "gamma": 71.23}, "sites": [["C", "2i", 0.0328, 0.2694, 0.4756], ["C", "2i", 0.04, 0.326, 0.6605], ["C", "2i", 0.0518, 0.6889, 0.4223], ["C", "2i", 0.0637, 0.7512, 0.6138], ["C", "2i", 0.2103, 0.2444, 0.4591], ["C", "2i", 0.2201, 0.2951, 0.6488], ["C", "2i", 0.2277, 0.9694, 0.2025], ["C", "2i", 0.2541, 0.22, 0.0605], ["C", "2i", 0.2568, 0.0527, 0.084], ["C", "2i", 0.273, 0.2989, 0.9505], ["C", "2i", 0.2841, 0.9665, 0.9945], ["C", "2i", 0.3001, 0.2545, 0.5445], ["C", "2i", 0.3009, 0.2165, 0.8577], ["C", "2i", 0.3077, 0.0465, 0.8851], ["C", "2i", 0.316, 0.3013, 0.7406], ["H", "2i", -0.0043, 0.2798, 0.3022], ["H", "2i", 0.0893, -0.0076, 0.226], ["H", "2i", 0.0656, 0.8812, 0.603], ["H", "2i", 0.1976, 0.6718, 0.6102], ["H", "2i", 0.1908, 0.663, 0.4081], ["H", "2i", 0.234, 0.2898, 0.1285], ["H", "2i", 0.2861, 0.834, 0.2126], ["H", "2i", 0.28, 0.214, 0.3802], ["H", "2i", 0.2904, 0.8353, 0.0105], ["H", "2i", 0.2808, 1.017, 0.2615], ["N", "2i", 0.4212, 0.3923, 0.7154], ["N", "2i", 0.4877, 0.5282, 0.3076], ["Br", "2i", 0.0871, 0.6041, 0.2063], ["Br", "2i", 0.2499, 0.5317, 0.9272], ["Br", "2i", 0.3564, 0.9129, 0.7706], ["Br", "2i", 0.4561, 0.8017, 0.4819]], "relaxed_in": "r²SCAN+rVV10", "starting_structure": "a measured one from the Crystallography Open Database"}, "values": {"r²SCAN_gap_without_the_coupling_eV": 2.42, "r²SCAN_gap_with_the_coupling_eV": 2.42, "valence_top_at": "Γ", "conduction_bottom_at": "near k = (0.5, 0.42, −0.17)", "valence_spin_splitting_meV": 0, "valence_spin_splitting_coefficient_α_eV_Å": 0, "conduction_spin_splitting_meV": 0, "conduction_spin_splitting_coefficient_α_eV_Å": 0}, "ground_state": {"method": "r²SCAN+rVV10", "program": "dft", "energy_above_hull_meV_per_atom": 356, "magnetic_order": "none"}, "notes_on_the_results": {"notes": ["Without the coupling, neither edge is a threefold level that lies clear of the other bands, so no split-off energy is given."]}, "run_times": {"this_property": ["r²SCAN single point, 2 runs (62 atoms): 19 s (12 k-points) and 45 s (60 k-points) on 16 vCPUs (Intel Xeon).", "r²SCAN single point with band energies, 2 runs (62 atoms, 12 k-points): 25 s (bands at 30 k-points) and 49 s (bands at 95 k-points) on 16 vCPUs (Intel Xeon).", "r²SCAN+SOC single point with band energies (62 atoms, 12 k-points, with a search for the band edges over many further k-points): 80 s on 16 vCPUs (Intel Xeon).", "Together these used 58 vCPU-minutes."]}}